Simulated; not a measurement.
{"formula": "RbNa2Sn2Cl7", "space_group": "Imm2", "property": "spin–orbit splittings at the band edges", "method": {"name": "r²SCAN with spin–orbit coupling", "program": "dft", "known_error": "In our tests on 11 semiconductors with no atom heavier than tellurium, r²SCAN's split-off energies were typically 5% under the measured ones (in Carrier and Wei, arXiv:cond-mat/0403409), while its gaps are usually too narrow, and its spin splittings have had only one test against measurement (Sakano et al., arXiv:1205.3005)."}, "notes": ["The bands, and so the gap, were made self-consistent with spin–orbit coupling, with no atom moved.", "Coordinates of k are in the reciprocal axes of the conventional cell.", "The remaining notes are on the crystal's structure and ground state.", "The gap of a halide in r²SCAN+rVV10 is typically 25 to 35% too narrow, by our tests.", "With spin–orbit coupling a gap in r²SCAN+rVV10 is usually too narrow, so it needn't be nearer the real one than the gap without."], "caution": "The crystal's structure or ground state is in some doubt; see the notes after the results.", "structure": {"cell": {"a": 5.533, "b": 21.523, "c": 5.666}, "sites": [["Rb", "2a", 0, 0, 0], ["Na", "4d", 0, 0.2521, 0.4572], ["Sn", "4d", 0, 0.3763, 1], ["Cl", "2b", 0, 0.5, 1.0499], ["Cl", "4d", 0, 0.117, 0.4696], ["Cl", "4d", 0, 0.2419, 0.9489], ["Cl", "4d", 0, 0.388, 0.5508]], "relaxed_in": "r²SCAN+rVV10", "starting_structure": "a calculated one from the Alexandria database"}, "values": {"r²SCAN_gap_without_the_coupling_eV": 2.2, "r²SCAN_gap_with_the_coupling_eV": 2.0, "valence_top_at": "near k = (0.5, 0.33, 0.5)", "conduction_bottom_at": "near k = (0.45, 0.49, 0.5)", "valence_spin_splitting_meV": 7, "valence_spin_splitting_coefficient_α_eV_Å": 0.37, "conduction_spin_splitting_meV": 240, "conduction_spin_splitting_coefficient_α_eV_Å": 2.0}, "ground_state": {"method": "r²SCAN+rVV10", "program": "dft", "energy_above_hull_meV_per_atom": 59, "magnetic_order": "none"}, "notes_on_the_results": {"notes": ["Without the coupling, the conduction edge at the zone-boundary point k = (0.5, 0.5, 0.5) has three levels within 398 meV. With it, the second pair of levels there lies 417 meV higher than the first, and the third 526 meV higher. The closest fit to one threefold level has a split-off energy of 276 meV. That doesn't count as a value, since levels so far apart may be unrelated, and fit by chance.", "Without the coupling, the valence edge isn't a threefold level that lies clear of the other bands, so it gets no split-off energy.", "Spins at the valence edge: the band's two branches lie 7.2 meV apart. The edge lies 0.097 Å⁻¹ from the zone-boundary point k = (0.5, 0, 0.5), where time reversal makes them meet, and 3.5 meV higher than the band there. Near that point they part by 2αk, with a linear coefficient α of 0.37 eV Å roughly along [1 0 0] and next to nothing across it. The edge was found in a direction in which α is under 0.05 eV Å. The spins keep mostly to one axis, along [0 1 0]. Their component along it makes up 99% of their squared length, with each direction of k weighted by its splitting squared. Rashba's pattern makes up 51% of the spins' squared length, with the same weights.", "Spins at the conduction edge: the band's two branches lie 242 meV apart. The edge lies 0.155 Å⁻¹ from the zone-boundary point k = (0.5, 0, 0.5), where time reversal makes them meet, and 72 meV lower than the band there. Near that point they part by 2αk, with a linear coefficient α of 2.02 eV Å roughly along [1 0 0], 0.52 along [0 1 0], and next to nothing at right angles to both. The edge's offset is partly in a direction with less splitting, and parts the levels only as 0.069 Å⁻¹ would at the largest α. The spins keep mostly to one axis, along [0 1 0]. Their component along it makes up 95% of their squared length, with each direction of k weighted by its splitting squared. Rashba's pattern makes up 56% of the spins' squared length, with the same weights.", "The remaining notes are on the crystal's structure and ground state.", "The crystal's relaxation moved far from the starting structure."]}, "run_times": {"this_property": ["r²SCAN single point, 2 runs (12 atoms): 12 s (32 k-points) and 30 s (147 k-points) on 4 vCPUs (Intel Xeon).", "r²SCAN single point with band energies (12 atoms, 32 k-points, bands at 53 k-points): 11 s on 16 vCPUs (Intel Xeon).", "r²SCAN single point with band energies (12 atoms, 32 k-points, bands at 11 k-points): 18 s on 4 vCPUs (Intel Xeon).", "r²SCAN+SOC single point with band energies (12 atoms, 32 k-points, with a search for the band edges over many further k-points): 55 s on 16 vCPUs (Intel Xeon).", "Together these used 22 vCPU-minutes."]}}